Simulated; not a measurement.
{"formula": "CaAu2BiSb", "space_group": "P2_1/m", "property": "electric field gradients and quadrupole couplings", "method": {"name": "r²SCAN+rVV10", "program": "dft", "known_error": "These runs use's own PAW data, which differ from the ground state's."}, "notes": ["Spin–orbit coupling is left out, which can move the gradients at and beside Au, Bi and Sb. In our tests it moved some heavy elements' by next to nothing, and Bi's in Bi₂Se₃ by over half."], "caution": "The crystal's structure or ground state is in some doubt; see the notes after the results.", "values": {"sites": {"Ca": {"Vzz_1e21_V_per_m2": 1.13, "asymmetry": 0.69, "isotope": "43Ca", "quadrupole_coupling_size_MHz": 1.11, "highest_NQR_line_MHz": 0.227}, "Au1": {"Vzz_1e21_V_per_m2": -33.8, "asymmetry": 0.23, "isotope": "197Au", "quadrupole_coupling_size_MHz": 447, "highest_NQR_line_MHz": 225}, "Au2": {"Vzz_1e21_V_per_m2": 26.8, "asymmetry": 0.43, "isotope": "197Au", "quadrupole_coupling_size_MHz": 354, "highest_NQR_line_MHz": 182}, "Bi": {"Vzz_1e21_V_per_m2": -36.0, "asymmetry": 0.33, "Vzz_axis": "at 17° to its shortest bond (to Au)", "isotope": "209Bi", "quadrupole_coupling_size_MHz": 368, "highest_NQR_line_MHz": 60.7}, "Sb": {"Vzz_1e21_V_per_m2": -6.01, "asymmetry": 0.78, "isotope": "121Sb", "quadrupole_coupling_size_MHz": 78.9, "highest_NQR_line_MHz": 21.7}}}, "structure": {"cell": {"a": 4.807, "b": 4.627, "c": 11.576, "beta": 89.08}, "sites": [["Ca", "2e", 0.2522, 0.25, 0.2806], ["Au", "2e", 0.0497, 0.25, 0.8333], ["Au", "2e", 0.8373, 0.25, 0.475], ["Bi", "2e", 0.7111, 0.25, 1.0271], ["Sb", "2e", 0.3188, 0.25, 0.632]], "relaxed_in": "r²SCAN+rVV10", "starting_structure": "a calculated one from the Open Quantum Materials Database"}, "ground_state": {"method": "r²SCAN+rVV10", "program": "dft", "energy_above_hull_meV_per_atom": 73, "magnetic_order": "none"}, "notes_on_the_results": {"notes": ["The gradients are for atoms at rest. Vzz is the tensor's principal value of largest size. A coupling is the size of eQVzz/h, for the isotope's tabulated quadrupole moment Q (Stone, IAEA, INDC(NDS)-0833, 2021, and for Bi arXiv:2503.19488). A site's number counts its element's sites in the structure's order.", "By Löwdin's projections in the DFT code, Bi's p orbital along the axis of Vzz holds 1.29 electrons, and the two across it 1.07 each on average. These counts move charge from anions to cations, so they compare only between sites with like neighbours, and to about 0.03 electron. In our tests such counts followed large changes of a gradient, but not always those of about 10%.", "The gradient at Au1 and Au2 is less sure than the known error says. Those of linear gold(I) were 11 to 38% too small, and those of square-planar gold(III) up to 1.9 mm/s off, most of all where the measured one is near zero.", "At Ca, Au1, Au2 and Sb, a coarser mesh of k-points may change the gradient by up to a quarter, or by 0.04 × 10²¹ V/m² where it is small.", "The remaining notes are on the crystal's structure and ground state.", "The crystal's relaxation moved far from the starting structure."]}, "run_times": {"this_property": ["r²SCAN+rVV10 single point with electric field gradients (10 atoms, 1,440 k-points): 63 s on 16 vCPUs (Intel Xeon).", "r²SCAN+rVV10 single point with electric field gradients on a coarser k-mesh as a check (10 atoms, 720 k-points): 1.7 min on 4 vCPUs (Intel Xeon).", "r²SCAN+rVV10 single point (10 atoms, 336 k-points): 29 s on 16 vCPUs (Intel Xeon).", "Together these used 31 vCPU-minutes."]}}